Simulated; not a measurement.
{"formula": "HgCr2S4", "space_group": "Fd-3m", "property": "the gap and the moments in a hybrid functional", "method": {"name": "a hybrid functional, starting from the crystal as relaxed in r²SCAN", "program": "dft", "settings": {"hybrid": "PBE0"}, "run_in": "PBE0", "as_run": ["The DFT code calculated the crystal as relaxed in r²SCAN, with no atom moved and in its magnetic order, in PBE0, which has 25% exact exchange at every range, with the rest of exchange and correlation from PBE."], "in_general": "Bands and any moments are made self-consistent in the hybrid from the ground state's magnetic order, with atoms held and without spin–orbit coupling. The less a crystal screens, the more exact exchange it needs. In our tests against 125 nonmagnetic solids' measured gaps, HSE06 was mostly nearer where PBE0 gave under 5 eV, which averaged 0.5 too wide. PBE0 was nearer above. Beyond 6.5 eV both fell short. The DFT code gives the levels and the moments, and our own scripts find the band edges among them."}, "notes": ["The DFT code calculated the crystal as relaxed in r²SCAN, with no atom moved and in its magnetic order, in PBE0, which has 25% exact exchange at every range, with the rest of exchange and correlation from PBE."], "values": {"band_gap_by_PBE0_in_eV": 1.68}, "structure": {"origin_choice": 2, "cell": {"a": 10.295}, "sites": [["Hg", "8a", 0.125, 0.125, 0.125], ["Cr", "16d", 0.5, 0.5, 0.5], ["S", "32e", 0.2658, 0.2658, 0.2658]], "relaxed_in": "r²SCAN", "starting_structure": "a calculated one from the Materials Project"}, "notes_on_the_results": {"notes": ["Band gap (PBE0): 1.68 eV, from the top of the valence bands at Γ in the majority spin to the bottom of the conduction bands at Γ in the other. The least direct gap within one spin is 1.83 eV, at Γ. r²SCAN's own gap is 0.42 eV, from a point near k = (0.22, 0.22, 0) to Γ, and its least direct gap within one spin is 0.50 eV. Here k is in the reciprocal axes of the conventional cell.", "Moments in PBE0: Cr 2.87 (2.80 before) μB, with a net moment of 6.00 μB per formula unit."]}, "run_times": {"this_calculation": ["PBE0 single point (14 atoms, 3×3×3 k-mesh, spin-polarised): 18 s on 16 vCPUs (AMD EPYC).", "PBE0 single point with band energies (14 atoms, 3×3×3 k-mesh, bands at 4 k-points, spin-polarised): 31 s on 16 vCPUs (AMD EPYC).", "Together these used 13 vCPU-minutes."]}}